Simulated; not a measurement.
{"formula": "Ca3Si2", "space_group": "P4/mbm", "property": "magnetic ground state among collinear orders", "method": {"name": "r²SCAN", "program": "dft", "known_error": "On metals with no moment on V to Ni or in an f shell in our tests, it told rightly whether a magnet has a net moment or is an antiferromagnet in 4 of 7, gave moments to 7 of 18 that have no magnetic order, and made weak magnets' moments several times too large. Its competing phases and elements may have used any of our builds. Put on one zero, their energies agreed within 0.13 meV per atom in nine of ten, but about one magnetic run in fifty ended in another state."}, "notes": ["The moments are spins alone, and a site's is that within a sphere whose radius is about 0.4 of its atom's shortest bond.", "A label such as Ca1 counts that element's sites, in the structure's order.", "The polarisation is averaged over about 0.1 eV."], "caution": "Some of these results are doubtful; see the notes after them.", "values": {"magnetic_order": "ferromagnetic", "kind_of_order_is_decided_in_this_method": false, "net_moment_μB_per_formula_unit": 0.53, "magnetisation_T": 0.047, "site_moments_μB": {"Ca1": 0.07, "Ca2": 0.05}, "spin_polarisation_at_fermi_level_percent": 58, "list_of_orders": [{"order": "parallel spins", "energy_meV_per_magnetic_atom": 0}, {"order": "no moments", "energy_meV_per_magnetic_atom": 30}]}, "structure": {"cell": {"a": 7.746, "c": 4.388}, "sites": [["Ca", "2a", 0, 0, 0], ["Ca", "4h", 0.174, 0.674, 0.5], ["Si", "4g", 0.3905, 0.8905, 0]], "relaxed_in": "r²SCAN", "starting_structure": "a calculated one from the Alexandria database"}, "ground_state": {"method": "r²SCAN", "program": "dft", "energy_above_hull_meV_per_atom": 81}, "notes_on_the_results": {"notes": ["By their coarse meshes of k-points, the list's energies can be several meV off.", "The magnetic order is undecided, since a rougher run with opposed spins, which are slight within the atomic spheres, ended near or below parallel spins and wasn't followed up. The values are for the lowest of the other states. DFT often gives a metal weak moments that the real one lacks, so this one's may not be real.", "No state is clearly lower than this one, of those found from eight collinear starts. The list's distances and energies, per Ca, are from rougher runs with fewer k-points, on the structure relaxed from parallel spins. With the two compared states relaxed and with the full k-points, the best other state lies 26 meV per Ca higher. One rougher run, whose opposed spins are slight within the atomic spheres, ended 0.2 meV per Ca above parallel spins, and isn't counted among the other states. So parallel spins may lead by less or not at all."]}}